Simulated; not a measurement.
{"series": "A molecule breaks one of a surface atom's bonds (the etchant: CHF₃; the proton's relay: none; the surface: β-Si₃N₄(0001) with 6.0 F and 6.0 NH per nm²; the site: 1; the atom's end groups at first: F; the kind of bond: one to the solid; the earlier steps' gas: HF)", "what_changes": "the number of earlier steps on that atom", "about": "These values are gathered from the members' own records, and the series may have further members that aren't given here. A pair of members is compared in the methods that have both. The methods disagree on it if two put it in opposite orders, each by more than any stated margin, and it's otherwise too close to tell if one is within that margin. Signs are counted likewise. A percentage is null where the mean size is within the margin. Agreement between methods doesn't show that they're right.", "quantities": [{"quantity": "the barrier from the lowest earlier minimum on the surface to the saddle, in eV", "methods_and_checks": [{"for": ["0, (*N)₂(*NH)SiF, bond to *NH (a back bond)"], "about": "Plane-wave PAW DFT on slabs in VASP 6.6.1, with no zero-point terms. A learned potential proposed the structures, r²SCAN+rVV10 converged them, and any other method is a single point on those. Where 17 saddles from the same search were set against experiments, mostly for small molecules on silicon and metals, r²SCAN+rVV10's energy from the gas was off by 0.38 eV on average (70% of their mean size), and too low in 16. Against seven measured activation energies of eliminations from silanes, halodisilanes and germanes in the gas, r²SCAN+rVV10 with zero-point terms was off by 0.18 eV on average (8%), and missed our mark on the changes between like reactions (0.28 eV off, or about 100% of their mean size). On those molecules ωB97M-V (7%) and CCSD(T) (5%) met our marks. The highest step of one atom's removal didn't predict the measured activation energies of eight whole etches of Si and SiO₂, and missed our mark. Three of those, all by halogens or their atoms, had a stage for which no path to a stable product was found, and the other five were off by 0.8 eV on average (about 80%). These checks, and any counts of repeated searches, are from calculations in our DFT code, another code. The quickest 26 of 28 steps that were searched afresh in both codes had the same sort of outcome, though in one a search found only a part of the path. Their r²SCAN+rVV10 barriers and other energies differed by a mean 0.018 eV (under 2%), and by at most 0.05 eV but for two reaction energies (0.13 and 0.28 eV), whose searches probably found different products. The other 2 weren't compared. RPBE has no dispersion term, so can put a state that dispersion binds, as it does a large adsorbed molecule, far too high. The methods' agreement is therefore also counted without it. A value “on a cluster” is a hybrid's on the slab, corrected to the named method on a cluster that is cut from it, and so isn't independent of that hybrid's."}, {"for": ["1, (*N)₂SiF₂, bond to *N (a back bond)"], "about": "Plane-wave PAW DFT on slabs in VASP 6.6.1, with no zero-point terms. A learned potential proposed the structures, r²SCAN+rVV10 converged them, and any other method is a single point on those. Where 17 saddles from the same search were set against experiments, mostly for small molecules on silicon and metals, r²SCAN+rVV10's energy from the gas was off by 0.38 eV on average (70% of their mean size), and too low in 16. Against seven measured activation energies of eliminations from silanes, halodisilanes and germanes in the gas, r²SCAN+rVV10 with zero-point terms was off by 0.18 eV on average (8%), and missed our mark on the changes between like reactions (0.28 eV off, or about 100% of their mean size). On those molecules ωB97M-V (7%) and CCSD(T) (5%) met our marks. The highest step of one atom's removal didn't predict the measured activation energies of eight whole etches of Si and SiO₂, and missed our mark. Three of those, all by halogens or their atoms, had a stage for which no path to a stable product was found, and the other five were off by 0.8 eV on average (about 80%). These checks, and any counts of repeated searches, are from calculations in our DFT code, another code. The quickest 26 of 28 steps that were searched afresh in both codes had the same sort of outcome, though in one a search found only a part of the path. Their r²SCAN+rVV10 barriers and other energies differed by a mean 0.018 eV (under 2%), and by at most 0.05 eV but for two reaction energies (0.13 and 0.28 eV), whose searches probably found different products. The other 2 weren't compared. RPBE has no dispersion term, so can put a state that dispersion binds, as it does a large adsorbed molecule, far too high. The methods' agreement is therefore also counted without it."}], "members": [{"member": "0, (*N)₂(*NH)SiF, bond to *NH (a back bond)", "note": "Its own record lists a doubt. The bond may stay as a dative one, so this is an addition across it.", "r²SCAN+rVV10": 3.65, "CCSD(T) on a cluster": 4.03, "HSE06-D3(BJ)": 4.01, "rev-vdW-DF2": 3.56, "RPBE": 4.22, "ωB97M-V on a cluster": 4.0}, {"member": "1, (*N)₂SiF₂, bond to *N (a back bond)", "note": "Its own record lists a doubt.", "r²SCAN+rVV10": 2.65, "HSE06-D3(BJ)": 3.07, "rev-vdW-DF2": 2.56, "RPBE": 3.08}], "agreement": {"margin": 0.03, "all methods but CCSD(T) on a cluster and RPBE and ωB97M-V on a cluster": {"on_each_member's_sign": {"agree": 2, "disagree": 0}, "on_each_pair's_order": {"agree": 1, "disagree": 0}}, "all methods": {"on_each_member's_sign": {"agree": 2, "disagree": 0}, "on_each_pair's_order": {"agree": 1, "disagree": 0}}, "HSE06-D3(BJ) against r²SCAN+rVV10": {"on_each_member's_sign": {"agree": 2, "disagree": 0}, "on_each_pair's_order": {"agree": 1, "disagree": 0}, "mean_difference": 0.39, "mean_absolute_difference_as_percent_of_the_mean_size": 12.4, "mean_absolute_difference_in_changes_between_members_as_percent_of_their_mean_size": 6.0}, "rev-vdW-DF2 against r²SCAN+rVV10": {"on_each_member's_sign": {"agree": 2, "disagree": 0}, "on_each_pair's_order": {"agree": 1, "disagree": 0}, "mean_difference": -0.09, "mean_absolute_difference_as_percent_of_the_mean_size": 2.9, "mean_absolute_difference_in_changes_between_members_as_percent_of_their_mean_size": 0.0}, "RPBE against r²SCAN+rVV10": {"on_each_member's_sign": {"agree": 2, "disagree": 0}, "on_each_pair's_order": {"agree": 1, "disagree": 0}, "mean_difference": 0.5, "mean_absolute_difference_as_percent_of_the_mean_size": 15.9, "mean_absolute_difference_in_changes_between_members_as_percent_of_their_mean_size": 14.0}}}, {"quantity": "the largest rise on the whole way from the reactants to the products, any desorption included, in eV", "methods_and_checks": [{"for": ["0, (*N)₂(*NH)SiF, bond to *NH (a back bond)"], "about": "Plane-wave PAW DFT on slabs in VASP 6.6.1, with no zero-point terms. A learned potential proposed the structures, r²SCAN+rVV10 converged them, and any other method is a single point on those. Where 17 saddles from the same search were set against experiments, mostly for small molecules on silicon and metals, r²SCAN+rVV10's energy from the gas was off by 0.38 eV on average (70% of their mean size), and too low in 16. Against seven measured activation energies of eliminations from silanes, halodisilanes and germanes in the gas, r²SCAN+rVV10 with zero-point terms was off by 0.18 eV on average (8%), and missed our mark on the changes between like reactions (0.28 eV off, or about 100% of their mean size). On those molecules ωB97M-V (7%) and CCSD(T) (5%) met our marks. The highest step of one atom's removal didn't predict the measured activation energies of eight whole etches of Si and SiO₂, and missed our mark. Three of those, all by halogens or their atoms, had a stage for which no path to a stable product was found, and the other five were off by 0.8 eV on average (about 80%). These checks, and any counts of repeated searches, are from calculations in our DFT code, another code. The quickest 26 of 28 steps that were searched afresh in both codes had the same sort of outcome, though in one a search found only a part of the path. Their r²SCAN+rVV10 barriers and other energies differed by a mean 0.018 eV (under 2%), and by at most 0.05 eV but for two reaction energies (0.13 and 0.28 eV), whose searches probably found different products. The other 2 weren't compared. RPBE has no dispersion term, so can put a state that dispersion binds, as it does a large adsorbed molecule, far too high. The methods' agreement is therefore also counted without it. A value “on a cluster” is a hybrid's on the slab, corrected to the named method on a cluster that is cut from it, and so isn't independent of that hybrid's."}, {"for": ["1, (*N)₂SiF₂, bond to *N (a back bond)"], "about": "Plane-wave PAW DFT on slabs in VASP 6.6.1, with no zero-point terms. A learned potential proposed the structures, r²SCAN+rVV10 converged them, and any other method is a single point on those. Where 17 saddles from the same search were set against experiments, mostly for small molecules on silicon and metals, r²SCAN+rVV10's energy from the gas was off by 0.38 eV on average (70% of their mean size), and too low in 16. Against seven measured activation energies of eliminations from silanes, halodisilanes and germanes in the gas, r²SCAN+rVV10 with zero-point terms was off by 0.18 eV on average (8%), and missed our mark on the changes between like reactions (0.28 eV off, or about 100% of their mean size). On those molecules ωB97M-V (7%) and CCSD(T) (5%) met our marks. The highest step of one atom's removal didn't predict the measured activation energies of eight whole etches of Si and SiO₂, and missed our mark. Three of those, all by halogens or their atoms, had a stage for which no path to a stable product was found, and the other five were off by 0.8 eV on average (about 80%). These checks, and any counts of repeated searches, are from calculations in our DFT code, another code. The quickest 26 of 28 steps that were searched afresh in both codes had the same sort of outcome, though in one a search found only a part of the path. Their r²SCAN+rVV10 barriers and other energies differed by a mean 0.018 eV (under 2%), and by at most 0.05 eV but for two reaction energies (0.13 and 0.28 eV), whose searches probably found different products. The other 2 weren't compared. RPBE has no dispersion term, so can put a state that dispersion binds, as it does a large adsorbed molecule, far too high. The methods' agreement is therefore also counted without it."}], "members": [{"member": "0, (*N)₂(*NH)SiF, bond to *NH (a back bond)", "note": "Its own record lists a doubt. The bond may stay as a dative one, so this is an addition across it.", "r²SCAN+rVV10": 3.65, "CCSD(T) on a cluster": 4.03, "HSE06-D3(BJ)": 4.01, "rev-vdW-DF2": 3.56, "RPBE": 4.47, "ωB97M-V on a cluster": 4.0}, {"member": "1, (*N)₂SiF₂, bond to *N (a back bond)", "note": "Its own record lists a doubt.", "r²SCAN+rVV10": 2.65, "HSE06-D3(BJ)": 3.07, "rev-vdW-DF2": 2.56, "RPBE": 3.2}], "agreement": {"margin": 0.03, "all methods but CCSD(T) on a cluster and RPBE and ωB97M-V on a cluster": {"on_each_member's_sign": {"agree": 2, "disagree": 0}, "on_each_pair's_order": {"agree": 1, "disagree": 0}}, "all methods": {"on_each_member's_sign": {"agree": 2, "disagree": 0}, "on_each_pair's_order": {"agree": 1, "disagree": 0}}, "HSE06-D3(BJ) against r²SCAN+rVV10": {"on_each_member's_sign": {"agree": 2, "disagree": 0}, "on_each_pair's_order": {"agree": 1, "disagree": 0}, "mean_difference": 0.39, "mean_absolute_difference_as_percent_of_the_mean_size": 12.4, "mean_absolute_difference_in_changes_between_members_as_percent_of_their_mean_size": 6.0}, "rev-vdW-DF2 against r²SCAN+rVV10": {"on_each_member's_sign": {"agree": 2, "disagree": 0}, "on_each_pair's_order": {"agree": 1, "disagree": 0}, "mean_difference": -0.09, "mean_absolute_difference_as_percent_of_the_mean_size": 2.9, "mean_absolute_difference_in_changes_between_members_as_percent_of_their_mean_size": 0.0}, "RPBE against r²SCAN+rVV10": {"on_each_member's_sign": {"agree": 2, "disagree": 0}, "on_each_pair's_order": {"agree": 1, "disagree": 0}, "mean_difference": 0.685, "mean_absolute_difference_as_percent_of_the_mean_size": 21.7, "mean_absolute_difference_in_changes_between_members_as_percent_of_their_mean_size": 27.0}}}, {"quantity": "the saddle's energy from the gas, in eV", "methods_and_checks": [{"for": ["0, (*N)₂(*NH)SiF, bond to *NH (a back bond)"], "about": "Plane-wave PAW DFT on slabs in VASP 6.6.1, with no zero-point terms. A learned potential proposed the structures, r²SCAN+rVV10 converged them, and any other method is a single point on those. Where 17 saddles from the same search were set against experiments, mostly for small molecules on silicon and metals, r²SCAN+rVV10's energy from the gas was off by 0.38 eV on average (70% of their mean size), and too low in 16. Against seven measured activation energies of eliminations from silanes, halodisilanes and germanes in the gas, r²SCAN+rVV10 with zero-point terms was off by 0.18 eV on average (8%), and missed our mark on the changes between like reactions (0.28 eV off, or about 100% of their mean size). On those molecules ωB97M-V (7%) and CCSD(T) (5%) met our marks. The highest step of one atom's removal didn't predict the measured activation energies of eight whole etches of Si and SiO₂, and missed our mark. Three of those, all by halogens or their atoms, had a stage for which no path to a stable product was found, and the other five were off by 0.8 eV on average (about 80%). These checks, and any counts of repeated searches, are from calculations in our DFT code, another code. The quickest 26 of 28 steps that were searched afresh in both codes had the same sort of outcome, though in one a search found only a part of the path. Their r²SCAN+rVV10 barriers and other energies differed by a mean 0.018 eV (under 2%), and by at most 0.05 eV but for two reaction energies (0.13 and 0.28 eV), whose searches probably found different products. The other 2 weren't compared. RPBE has no dispersion term, so can put a state that dispersion binds, as it does a large adsorbed molecule, far too high. The methods' agreement is therefore also counted without it. A value “on a cluster” is a hybrid's on the slab, corrected to the named method on a cluster that is cut from it, and so isn't independent of that hybrid's."}, {"for": ["1, (*N)₂SiF₂, bond to *N (a back bond)"], "about": "Plane-wave PAW DFT on slabs in VASP 6.6.1, with no zero-point terms. A learned potential proposed the structures, r²SCAN+rVV10 converged them, and any other method is a single point on those. Where 17 saddles from the same search were set against experiments, mostly for small molecules on silicon and metals, r²SCAN+rVV10's energy from the gas was off by 0.38 eV on average (70% of their mean size), and too low in 16. Against seven measured activation energies of eliminations from silanes, halodisilanes and germanes in the gas, r²SCAN+rVV10 with zero-point terms was off by 0.18 eV on average (8%), and missed our mark on the changes between like reactions (0.28 eV off, or about 100% of their mean size). On those molecules ωB97M-V (7%) and CCSD(T) (5%) met our marks. The highest step of one atom's removal didn't predict the measured activation energies of eight whole etches of Si and SiO₂, and missed our mark. Three of those, all by halogens or their atoms, had a stage for which no path to a stable product was found, and the other five were off by 0.8 eV on average (about 80%). These checks, and any counts of repeated searches, are from calculations in our DFT code, another code. The quickest 26 of 28 steps that were searched afresh in both codes had the same sort of outcome, though in one a search found only a part of the path. Their r²SCAN+rVV10 barriers and other energies differed by a mean 0.018 eV (under 2%), and by at most 0.05 eV but for two reaction energies (0.13 and 0.28 eV), whose searches probably found different products. The other 2 weren't compared. RPBE has no dispersion term, so can put a state that dispersion binds, as it does a large adsorbed molecule, far too high. The methods' agreement is therefore also counted without it."}], "members": [{"member": "0, (*N)₂(*NH)SiF, bond to *NH (a back bond)", "note": "Its own record lists a doubt. The bond may stay as a dative one, so this is an addition across it.", "r²SCAN+rVV10": 3.3, "CCSD(T) on a cluster": 3.8, "HSE06-D3(BJ)": 3.79, "rev-vdW-DF2": 3.33, "RPBE": 4.47, "ωB97M-V on a cluster": 3.76}, {"member": "1, (*N)₂SiF₂, bond to *N (a back bond)", "note": "Its own record lists a doubt.", "r²SCAN+rVV10": 2.33, "HSE06-D3(BJ)": 2.85, "rev-vdW-DF2": 2.33, "RPBE": 3.2}], "agreement": {"margin": 0.03, "all methods but CCSD(T) on a cluster and RPBE and ωB97M-V on a cluster": {"on_each_member's_sign": {"agree": 2, "disagree": 0}, "on_each_pair's_order": {"agree": 1, "disagree": 0}}, "all methods": {"on_each_member's_sign": {"agree": 2, "disagree": 0}, "on_each_pair's_order": {"agree": 1, "disagree": 0}}, "HSE06-D3(BJ) against r²SCAN+rVV10": {"on_each_member's_sign": {"agree": 2, "disagree": 0}, "on_each_pair's_order": {"agree": 1, "disagree": 0}, "mean_difference": 0.505, "mean_absolute_difference_as_percent_of_the_mean_size": 17.9, "mean_absolute_difference_in_changes_between_members_as_percent_of_their_mean_size": 3.1}, "rev-vdW-DF2 against r²SCAN+rVV10": {"on_each_member's_sign": {"agree": 2, "disagree": 0}, "on_each_pair's_order": {"agree": 1, "disagree": 0}, "mean_difference": 0.015, "mean_absolute_difference_as_percent_of_the_mean_size": 0.5, "mean_absolute_difference_in_changes_between_members_as_percent_of_their_mean_size": 3.1}, "RPBE against r²SCAN+rVV10": {"on_each_member's_sign": {"agree": 2, "disagree": 0}, "on_each_pair's_order": {"agree": 1, "disagree": 0}, "mean_difference": 1.02, "mean_absolute_difference_as_percent_of_the_mean_size": 36.2, "mean_absolute_difference_in_changes_between_members_as_percent_of_their_mean_size": 30.9}}}, {"quantity": "the adsorption energy, in eV", "methods_and_checks": [{"for": ["0, (*N)₂(*NH)SiF, bond to *NH (a back bond)"], "about": "Plane-wave PAW DFT on slabs in VASP 6.6.1, with no zero-point terms. A learned potential proposed the structures, r²SCAN+rVV10 converged them, and any other method is a single point on those. Where 17 saddles from the same search were set against experiments, mostly for small molecules on silicon and metals, r²SCAN+rVV10's energy from the gas was off by 0.38 eV on average (70% of their mean size), and too low in 16. Against seven measured activation energies of eliminations from silanes, halodisilanes and germanes in the gas, r²SCAN+rVV10 with zero-point terms was off by 0.18 eV on average (8%), and missed our mark on the changes between like reactions (0.28 eV off, or about 100% of their mean size). On those molecules ωB97M-V (7%) and CCSD(T) (5%) met our marks. The highest step of one atom's removal didn't predict the measured activation energies of eight whole etches of Si and SiO₂, and missed our mark. Three of those, all by halogens or their atoms, had a stage for which no path to a stable product was found, and the other five were off by 0.8 eV on average (about 80%). These checks, and any counts of repeated searches, are from calculations in our DFT code, another code. The quickest 26 of 28 steps that were searched afresh in both codes had the same sort of outcome, though in one a search found only a part of the path. Their r²SCAN+rVV10 barriers and other energies differed by a mean 0.018 eV (under 2%), and by at most 0.05 eV but for two reaction energies (0.13 and 0.28 eV), whose searches probably found different products. The other 2 weren't compared. RPBE has no dispersion term, so can put a state that dispersion binds, as it does a large adsorbed molecule, far too high. The methods' agreement is therefore also counted without it. A value “on a cluster” is a hybrid's on the slab, corrected to the named method on a cluster that is cut from it, and so isn't independent of that hybrid's."}, {"for": ["1, (*N)₂SiF₂, bond to *N (a back bond)"], "about": "Plane-wave PAW DFT on slabs in VASP 6.6.1, with no zero-point terms. A learned potential proposed the structures, r²SCAN+rVV10 converged them, and any other method is a single point on those. Where 17 saddles from the same search were set against experiments, mostly for small molecules on silicon and metals, r²SCAN+rVV10's energy from the gas was off by 0.38 eV on average (70% of their mean size), and too low in 16. Against seven measured activation energies of eliminations from silanes, halodisilanes and germanes in the gas, r²SCAN+rVV10 with zero-point terms was off by 0.18 eV on average (8%), and missed our mark on the changes between like reactions (0.28 eV off, or about 100% of their mean size). On those molecules ωB97M-V (7%) and CCSD(T) (5%) met our marks. The highest step of one atom's removal didn't predict the measured activation energies of eight whole etches of Si and SiO₂, and missed our mark. Three of those, all by halogens or their atoms, had a stage for which no path to a stable product was found, and the other five were off by 0.8 eV on average (about 80%). These checks, and any counts of repeated searches, are from calculations in our DFT code, another code. The quickest 26 of 28 steps that were searched afresh in both codes had the same sort of outcome, though in one a search found only a part of the path. Their r²SCAN+rVV10 barriers and other energies differed by a mean 0.018 eV (under 2%), and by at most 0.05 eV but for two reaction energies (0.13 and 0.28 eV), whose searches probably found different products. The other 2 weren't compared. RPBE has no dispersion term, so can put a state that dispersion binds, as it does a large adsorbed molecule, far too high. The methods' agreement is therefore also counted without it."}], "members": [{"member": "0, (*N)₂(*NH)SiF, bond to *NH (a back bond)", "note": "Its own record lists a doubt. The bond may stay as a dative one, so this is an addition across it.", "r²SCAN+rVV10": -0.35, "CCSD(T) on a cluster": -0.23, "HSE06-D3(BJ)": -0.22, "rev-vdW-DF2": -0.23, "RPBE": 0.25, "ωB97M-V on a cluster": -0.24}, {"member": "1, (*N)₂SiF₂, bond to *N (a back bond)", "note": "Its own record lists a doubt.", "r²SCAN+rVV10": -0.32, "HSE06-D3(BJ)": -0.22, "rev-vdW-DF2": -0.23, "RPBE": 0.12}], "agreement": {"margin": 0.03, "all methods but CCSD(T) on a cluster and RPBE and ωB97M-V on a cluster": {"on_each_member's_sign": {"agree": 2, "disagree": 0}, "on_each_pair's_order": {"agree": 0, "disagree": 0, "too_close_to_tell": 1}}, "all methods": {"on_each_member's_sign": {"agree": 0, "disagree": 2}, "on_each_pair's_order": {"agree": 0, "disagree": 0, "too_close_to_tell": 1}}, "HSE06-D3(BJ) against r²SCAN+rVV10": {"on_each_member's_sign": {"agree": 2, "disagree": 0}, "on_each_pair's_order": {"agree": 0, "disagree": 0, "too_close_to_tell": 1}, "mean_difference": 0.115, "mean_absolute_difference_as_percent_of_the_mean_size": 34.3, "mean_absolute_difference_in_changes_between_members_as_percent_of_their_mean_size": null}, "rev-vdW-DF2 against r²SCAN+rVV10": {"on_each_member's_sign": {"agree": 2, "disagree": 0}, "on_each_pair's_order": {"agree": 0, "disagree": 0, "too_close_to_tell": 1}, "mean_difference": 0.105, "mean_absolute_difference_as_percent_of_the_mean_size": 31.3, "mean_absolute_difference_in_changes_between_members_as_percent_of_their_mean_size": null}, "RPBE against r²SCAN+rVV10": {"on_each_member's_sign": {"agree": 0, "disagree": 2}, "on_each_pair's_order": {"agree": 0, "disagree": 0, "too_close_to_tell": 1}, "mean_difference": 0.52, "mean_absolute_difference_as_percent_of_the_mean_size": 155.2, "mean_absolute_difference_in_changes_between_members_as_percent_of_their_mean_size": null}}}, {"quantity": "the reaction energy, in eV", "methods_and_checks": [{"for": ["0, (*N)₂(*NH)SiF, bond to *NH (a back bond)"], "about": "Plane-wave PAW DFT on slabs in VASP 6.6.1, with no zero-point terms. A learned potential proposed the structures, r²SCAN+rVV10 converged them, and any other method is a single point on those. Where 17 saddles from the same search were set against experiments, mostly for small molecules on silicon and metals, r²SCAN+rVV10's energy from the gas was off by 0.38 eV on average (70% of their mean size), and too low in 16. Against seven measured activation energies of eliminations from silanes, halodisilanes and germanes in the gas, r²SCAN+rVV10 with zero-point terms was off by 0.18 eV on average (8%), and missed our mark on the changes between like reactions (0.28 eV off, or about 100% of their mean size). On those molecules ωB97M-V (7%) and CCSD(T) (5%) met our marks. The highest step of one atom's removal didn't predict the measured activation energies of eight whole etches of Si and SiO₂, and missed our mark. Three of those, all by halogens or their atoms, had a stage for which no path to a stable product was found, and the other five were off by 0.8 eV on average (about 80%). These checks, and any counts of repeated searches, are from calculations in our DFT code, another code. The quickest 26 of 28 steps that were searched afresh in both codes had the same sort of outcome, though in one a search found only a part of the path. Their r²SCAN+rVV10 barriers and other energies differed by a mean 0.018 eV (under 2%), and by at most 0.05 eV but for two reaction energies (0.13 and 0.28 eV), whose searches probably found different products. The other 2 weren't compared. RPBE has no dispersion term, so can put a state that dispersion binds, as it does a large adsorbed molecule, far too high. The methods' agreement is therefore also counted without it. A value “on a cluster” is a hybrid's on the slab, corrected to the named method on a cluster that is cut from it, and so isn't independent of that hybrid's."}, {"for": ["1, (*N)₂SiF₂, bond to *N (a back bond)"], "about": "Plane-wave PAW DFT on slabs in VASP 6.6.1, with no zero-point terms. A learned potential proposed the structures, r²SCAN+rVV10 converged them, and any other method is a single point on those. Where 17 saddles from the same search were set against experiments, mostly for small molecules on silicon and metals, r²SCAN+rVV10's energy from the gas was off by 0.38 eV on average (70% of their mean size), and too low in 16. Against seven measured activation energies of eliminations from silanes, halodisilanes and germanes in the gas, r²SCAN+rVV10 with zero-point terms was off by 0.18 eV on average (8%), and missed our mark on the changes between like reactions (0.28 eV off, or about 100% of their mean size). On those molecules ωB97M-V (7%) and CCSD(T) (5%) met our marks. The highest step of one atom's removal didn't predict the measured activation energies of eight whole etches of Si and SiO₂, and missed our mark. Three of those, all by halogens or their atoms, had a stage for which no path to a stable product was found, and the other five were off by 0.8 eV on average (about 80%). These checks, and any counts of repeated searches, are from calculations in our DFT code, another code. The quickest 26 of 28 steps that were searched afresh in both codes had the same sort of outcome, though in one a search found only a part of the path. Their r²SCAN+rVV10 barriers and other energies differed by a mean 0.018 eV (under 2%), and by at most 0.05 eV but for two reaction energies (0.13 and 0.28 eV), whose searches probably found different products. The other 2 weren't compared. RPBE has no dispersion term, so can put a state that dispersion binds, as it does a large adsorbed molecule, far too high. The methods' agreement is therefore also counted without it."}], "members": [{"member": "0, (*N)₂(*NH)SiF, bond to *NH (a back bond)", "note": "Its own record lists a doubt. The bond may stay as a dative one, so this is an addition across it. It's to the lowest product found. The path's own is +2.80 eV in r²SCAN+rVV10.", "r²SCAN+rVV10": 1.68, "HSE06-D3(BJ)": 1.94, "rev-vdW-DF2": 1.79, "RPBE": 2.99}, {"member": "1, (*N)₂SiF₂, bond to *N (a back bond)", "note": "Its own record lists a doubt. It's to the lowest product found. The path's own is +0.15 eV in r²SCAN+rVV10. The lowest product also has Si85–N103 formed, which its energy includes.", "r²SCAN+rVV10": -0.01, "HSE06-D3(BJ)": 0.3, "rev-vdW-DF2": 0.2, "RPBE": 1.43}], "agreement": {"margin": 0.03, "all methods but RPBE": {"on_each_member's_sign": {"agree": 1, "disagree": 0, "too_close_to_tell": 1}, "on_each_pair's_order": {"agree": 1, "disagree": 0}}, "all methods": {"on_each_member's_sign": {"agree": 1, "disagree": 0, "too_close_to_tell": 1}, "on_each_pair's_order": {"agree": 1, "disagree": 0}}, "HSE06-D3(BJ) against r²SCAN+rVV10": {"on_each_member's_sign": {"agree": 1, "disagree": 0, "too_close_to_tell": 1}, "on_each_pair's_order": {"agree": 1, "disagree": 0}, "mean_difference": 0.285, "mean_absolute_difference_as_percent_of_the_mean_size": 33.7, "mean_absolute_difference_in_changes_between_members_as_percent_of_their_mean_size": 3.0}, "rev-vdW-DF2 against r²SCAN+rVV10": {"on_each_member's_sign": {"agree": 1, "disagree": 0, "too_close_to_tell": 1}, "on_each_pair's_order": {"agree": 1, "disagree": 0}, "mean_difference": 0.16, "mean_absolute_difference_as_percent_of_the_mean_size": 18.9, "mean_absolute_difference_in_changes_between_members_as_percent_of_their_mean_size": 5.9}, "RPBE against r²SCAN+rVV10": {"on_each_member's_sign": {"agree": 1, "disagree": 0, "too_close_to_tell": 1}, "on_each_pair's_order": {"agree": 1, "disagree": 0}, "mean_difference": 1.38, "mean_absolute_difference_as_percent_of_the_mean_size": 162.7, "mean_absolute_difference_in_changes_between_members_as_percent_of_their_mean_size": 7.7}}}]}